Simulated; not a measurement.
{"formula": "NaYGeO4", "space_group": "Pnma", "property": "surface energy and band edges", "of": {"face": "(0 1 0)", "termination": "half a plane of Na, with O at 0.27 Å beneath it as cut"}, "method": {"name": "r²SCAN on a slab, with HSE06 for the band edges that are marked so", "program": "dft", "known_error": "In our tests on ten faces, ionisation energies were on average 0.4 eV off in HSE06 and 0.8 in r²SCAN, and up to 1.1 and 1.7 too low (MgO), and seven faces' affinities 0.3 and 0.4 eV off on average, and up to 0.9 and 1.2; the surface energy is untested."}, "notes": ["The band edges are the crystal's own, and leave out the face's states in the gap.", "The cut leaves half of one plane on each side, and a face that ends in a whole plane can have very different values.", "The cut breaks 10.0 Na–O (2.37 to 2.51 Å) and 6.7 Y–O (2.26 Å) bonds per nm², for the two new faces together.", "The slab is bare and stoichiometric. A learned potential (PET-OMat) chose its cut and starting positions, from which r²SCAN relaxed it, with its middle held. A reconstruction may have been missed.", "The remaining notes are on the crystal's structure and ground state.", "The gap in r²SCAN is typically 20 to 30% too narrow, by our tests."], "structure": {"cell": {"a": 11.407, "b": 6.445, "c": 5.262}, "sites": [["Na", "4a", 0, 0, 0], ["Y", "4c", 0.2226, 0.25, 0.4979], ["Ge", "4c", 0.4037, 0.25, 0.0569], ["O", "4c", 0.0461, 0.25, 0.3226], ["O", "4c", 0.3906, 0.25, 0.7297], ["O", "8d", 0.1726, 0.5423, 0.7098]], "relaxed_in": "r²SCAN", "starting_structure": "a calculated one from the Materials Project", "slab": {"atoms": 84, "thickness_A": 19.3, "surface_cell": {"a": 5.26, "b": 11.41, "gamma": 90.0}}}, "values": {"surface_energy_J_per_m2": 0.97, "ionisation_energy_eV": 6.44, "electron_affinity_eV": 2.02, "ionisation_energy_hse06_eV": 7.26, "electron_affinity_hse06_eV": 1.71, "gap_at_face_eV": 3.9, "filled_surface_states_above_valence_top_eV": 0.52, "tensile_surface_stress_averaged_over_directions_N_per_m": 0.2, "outer_atoms_move_out_from_slab_middle_A": {"Na": 0.1}}, "ground_state": {"method": "r²SCAN", "program": "dft", "energy_above_hull_meV_per_atom": 0, "magnetic_order": "none"}, "run_times": {"this_property": ["The learned potential PET-OMat, first guess at the structure, which DFT may not use (28 atoms): 7 s on 4 vCPUs (AMD EPYC).", "The learned potential PET-OMat, screening and relaxations of candidate slabs, 3 runs (at most 128 atoms): from 2.0 min (1 face) to 12 min (13 faces) on 16 vCPUs, summing to 19 min.", "r²SCAN relaxation in a fixed cell, 6 runs (cell with vacuum): from 27 s (56 atoms, 8 k-points, 5 steps) to 1.9 min (140 atoms, 6 k-points, 5 steps) on 16 vCPUs (Intel Xeon), summing to 6.5 min.", "r²SCAN single point, 8 runs (cell with vacuum): from 11 s (84 atoms, 2 k-points) to 1.9 min (140 atoms, 8 k-points) on 16 vCPUs (Intel Xeon), summing to 6.5 min.", "r²SCAN single point, 4 runs: from 20 s (28 atoms, 32 k-points) to 45 s (56 atoms, 3 k-points, cell with vacuum) on 4 vCPUs (Intel Xeon), summing to 2.1 min.", "r²SCAN single point with band energies, 3 runs (8 k-points, cell with vacuum): from 81 s (84 atoms, bands at 18 k-points) to 3.1 min (140 atoms, bands at 14 k-points) on 16 vCPUs (Intel Xeon), summing to 6.1 min.", "r²SCAN single point with band energies, 2 runs (28 atoms, bands at 1 k-point): 18 s (18 k-points) and 18 s (16 k-points) on 4 vCPUs (Intel Xeon).", "HSE06 single point, 4 runs: from 18 s (28 atoms, 18 k-points) to 3.3 min (56 atoms, 6 k-points, cell with vacuum) on 16 vCPUs (Intel Xeon), summing to 6.6 min.", "Together these used 12 vCPU-hours.", "These runs were for 3 cuts of its faces together."]}}